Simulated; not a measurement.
{"formula": "MgZnTeSe", "space_group": "R3m", "property": "vacancy", "of": {"defect": "Zn vacancy", "charge": 0}, "method": {"name": "r²SCAN+rVV10 supercell, relaxed in a fixed cell", "program": "dft", "known_error": "In 25 pure metals the vacancy's energy was 0.3 eV from the measured one on average and up to 1.1 eV off, and five vacancies other than O's in compounds with a gap were 0.2 to 1.1 eV too low; no alloy or metallic compound was checked, and of magnetic compounds only two oxides, whose O vacancies were 0.3 and 0.9 eV too high."}, "notes": ["It is in a supercell of 64 atoms that repeats every 12.0 Å.", "In the compound the chemical potential of Zn is at most its element's, and wherever it is lower, the vacancy costs less by as much.", "This functional tends to spread holes that may really be localised, with a distortion and a deep level, and no starting structure was made to localise a single one.", "Only the neutral defect was calculated, though in a crystal with a gap a charged one may cost less.", "The values leave out spin–orbit coupling.", "The remaining notes are on the crystal's structure and ground state.", "The gap in r²SCAN+rVV10 is typically 20 to 30% too narrow, by our tests.", "With spin–orbit coupling a gap in r²SCAN+rVV10 is usually too narrow, so it needn't be nearer the real one than the gap without."], "caution": "Some of these results are doubtful; see the notes after them.", "values": {"formation_energy_with_its_atom_put_in_its_element_eV": 3.04, "the_same_with_no_atom_moved_eV": 3.23, "element_as": "hcp Zn (space group P6_3/mmc)", "change_of_net_moment_muB": null}, "structure": {"cell": {"a": 4.263, "c": 20.817}, "sites": [["Mg", "3a", 0, 0, 0], ["Zn", "3a", 0, 0, 0.4881], ["Te", "3a", 0, 0, 0.8654], ["Se", "3a", 0, 0, 0.37]], "relaxed_in": "r²SCAN+rVV10", "starting_structure": "a calculated one, made by putting other elements into a structure from the Materials Project or the Crystallography Open Database and relaxing it with the learned potential PET-OMat"}, "ground_state": {"method": "r²SCAN+rVV10", "program": "dft", "energy_above_hull_meV_per_atom": 38, "magnetic_order": "none"}, "notes_on_the_results": {"notes": ["Relaxing moves the nearest atoms: 1 Se by 0.09 Å inwards; 3 Te by 0.17 Å inwards.", "It has a moment of 1.18 μB. This cell's electrons don't divide between the spins in whole numbers, as a lone defect's would, so its moment is unsure. The crystal's gap in r²SCAN+rVV10 is 2.17 eV, and the vacancy leaves 2.0 holes in the valence band or near it. Electrons or holes crowd the band of so small a cell, and an estimate of that, 0.04 eV, has been taken off the energy.", "A learned potential (PET-OMat) gave DFT its first guess, and found no other low minimum by pushing the atoms around this vacancy. Two further starting structures for DFT had a new bond between two of the vacancy's anions. Those gave no clearly lower form. Also relaxed: the same site from a starting structure with bonded anions, 0.24 eV higher (its largest move is Te's 0.70 Å and its shortest new contact is Te–Te at 2.86 Å); the same site from a starting structure with bonded anions, 0.69 eV higher (its largest move is Te's 0.95 Å and its shortest new contact is Se–Te at 2.68 Å). A hybrid might put the form with bonded anions lowest, since a functional without exact exchange favours holes that are spread out. HSE with 34.5% exact exchange and spin–orbit coupling puts the Te–Te pair of CdTe's Cd vacancy 0.52 eV under the tetrahedral form (Kavanagh et al., arXiv:2103.00984)."]}, "run_times": {"this_property": ["The learned potential PET-OMat, relaxations of a supercell with a vacancy (63 atoms, 1 defect position): 34 s on 16 vCPUs (Intel Xeon).", "r²SCAN+rVV10 relaxation in a fixed cell, 5 runs (4 k-points): from 31 s (64 atoms, 5 steps) to 90 s (63 atoms, 5 steps) on 16 vCPUs (Intel Xeon), summing to 4.4 min.", "r²SCAN+rVV10 single point, 8 runs (63 atoms, spin-polarised): from 23 s (4 k-points) to 3.2 min (3×3×3 k-mesh) on 16 vCPUs (Intel Xeon), summing to 8.3 min.", "r²SCAN+rVV10 single point (4 atoms, 432 k-points): 12 s on 4 vCPUs (Intel Xeon Platinum 8488C).", "Together these used 3.6 vCPU-hours.", "Its runs, timed or not, include those on the perfect crystal, but not any shared ones behind its element's energy."]}}